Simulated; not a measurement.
{"formula": "PuMoF6", "space_group": "C2/m", "property": "band gap", "method": {"name": "HSE06, without phonons or spin–orbit coupling", "program": "dft", "known_error": "We have no test on such magnets, and in our tests on four magnetic dioxides of actinides HSE06 missed the measured gap by 0.3 eV on average."}, "notes": ["The least direct gap is taken within one spin.", "Excitations within a partly filled d shell can absorb light far below this gap.", "Spin–orbit coupling, which is left out, splits a partly filled f shell, and may change this gap markedly.", "An atomic sphere holds only a third to three quarters of a 4d or 5d ion's spin.", "Coordinates of k are in the reciprocal axes of the conventional cell.", "The remaining notes are on the crystal's structure and ground state.", "A partly filled 5f shell has several states in r²SCAN, and a calculation can end in one that is up to 0.1 eV per atom above the lowest, with another gap and another ranking of the magnetic orders.", "r²SCAN puts the filled 5f levels of plutonium too high and the empty ones too low, so the real gap may be much wider than r²SCAN's, as it was by 1.5 to 2 eV in our tests of three dioxides.", "r²SCAN+U can choose the wrong magnetic order, or give one to a crystal that really has none."], "caution": "The crystal's structure or ground state is in some doubt; see the notes after the results.", "structure": {"cell": {"a": 6.657, "b": 6.202, "c": 5.708, "beta": 109.11}, "sites": [["Pu", "2a", 0, 0, 0], ["Mo", "2d", 0, 0.5, 0.5], ["F", "4i", 0.1812, 0, 0.4371], ["F", "8j", 0.1069, 0.2944, 0.8032]], "relaxed_in": "r²SCAN+U (U = 2.7 eV on Mo)", "starting_structure": "a calculated one from the Alexandria database"}, "values": {"band_gap_eV": 3.26, "gap_type": "indirect", "valence_top_at": "zone-boundary point k = (1, 0, −0.5)", "conduction_bottom_at": "zone-boundary point k = (0, 0, 0.5)", "least_direct_gap_eV": 3.32, "least_direct_gap_at": "zone-boundary point k = (0, 0, 0.5)", "band_gap_with_spin_orbit_eV": null, "sizes_of_the_largest_moments_within_atomic_spheres_μB": {"Pu": 4.5, "Mo": 1.71}}, "ground_state": {"method": "r²SCAN+U", "program": "dft", "energy_above_hull_meV_per_atom": 94, "band_gap_eV": 0.95, "band_gap_with_spin_orbit_eV": 0.75, "magnetic_order": "ferromagnetic"}, "notes_on_the_results": {"notes": ["Both edges belong to the majority spin.", "HSE06 with spin–orbit coupling isn't set up here for magnets. The change that the coupling makes in r²SCAN+U would leave a gap of 3.07 eV, but what it does to this partly filled shell there needn't hold in HSE06.", "The remaining notes are on the crystal's structure and ground state.", "Started from a learned potential's guess instead, DFT relaxes the crystal into another form, with space group P-1 and 16.46 Å³ per atom, which is 5 meV per atom lower.", "The ground state's moments on plutonium are the spins alone, without the orbital moments that spin–orbit coupling brings. The real moments on plutonium, and their order, may be quite different, or they may vanish."]}, "run_times": {"this_property": ["HSE06 single point with band energies, 2 runs (8 atoms, 75 k-points, bands at 5 k-points, spin-polarised): 2.1 to 2.3 min each on 16 vCPUs (Intel Xeon).", "PBEsol+U single point, 2 runs (8 atoms, 30 k-points, spin-polarised): 8 to 14 s each on 4 vCPUs (Intel Xeon).", "PBEsol+U search for the lowest filling of the orbitals (8 atoms, 30 k-points, spin-polarised, light settings): 27 s on 4 vCPUs (Intel Xeon).", "Together these used 73 vCPU-minutes."]}}